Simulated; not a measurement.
{"subject": "Diffusion of one Ir adatom on Cu(100) under 3% of biaxial compression", "series": ["Adatoms on Cu(100) under 3% of biaxial compression, in which the adatom changes", "Ir adatoms on Cu(100), under strain, in which the biaxial strain changes"], "substrate": "The cell has Cu₈₀ and one adatom, in 9.77 × 9.77 Å at 90°, and is 22.6 Å high. It was cut from the fcc crystal (a = 3.561 Å in r²SCAN+rVV10), with close-packed rows along x, and its lowest 32 atoms are held. The clean slab was relaxed in each semilocal method, also from one random shake, which found nothing lower by over 0.02 eV. No other reconstruction was tried, whatever the real face does.", "method": {"r²SCAN+rVV10": "Plane-wave PAW in the DFT code, with a cutoff of 570 eV (the middle of a smooth one), 3 × 3 k-points centred on Γ, Gaussian smearing of 0.15 eV extrapolated to zero, and a dipole correction. Spin is collinear, with a free moment. Each site and saddle is converged to 0.03 eV/Å on DFT's own forces, and each saddle's DFT curvature along its path is negative or nearly zero, unless a doubt says otherwise. Forces had an SCF tolerance of 1e-6 eV an atom, which is looser than the default. Each energy had the default, and the program's search for lower electronic states.", "PBEsol": "Converged in the same way at its own lattice constant (+0.1%), with a cutoff of 420 eV. Its points began at r²SCAN+rVV10's, and it had no search of its own for other sites or paths.", "RPBE": "Converged in the same way at its own lattice constant (+3.2%), with a cutoff of 420 eV. Its points began at r²SCAN+rVV10's, and it had no search of its own for other sites or paths.", "search": "The learned potential PET-MAD-S v1.6.0, corrected to this case's 15 r²SCAN+rVV10 points, proposed the structures. From 3 unlike places it found 1 site and traced 1 path between sites, and 2 exchanges with one surface atom, of which DFT followed the lowest if it came within about 0.6 eV of the hops. Every energy here is DFT's, but which sites a saddle joins, and the stability of each point in other directions, rest on that corrected potential.", "left_out": "The energies have no zero-point or thermal part, and no spin–orbit coupling. The cell is neutral, and the surface has no defects but those named."}, "known_errors": ["No measurement on a strained, capped, alloyed or partly covered metal was compared. Against 87 measured barriers on flat faces, mostly of metals, r²SCAN+rVV10's median error is 26% (0.08 eV), more often too high than too low, which misses our mark of 20%. Between cases that share an adatom or a substrate and differ by over 0.1 eV, it has the right order in 169 of 186 pairs, with a mean error of 47% of the mean difference. The measurements have errors too, and those of different laboratories sometimes differ severalfold. On the 67 that all three have, the median errors are 25% in r²SCAN+rVV10, 26% in PBEsol and 19% in RPBE.", "Against 26 measured adsorption energies of metal atoms, nearly all on metals, r²SCAN+rVV10's median error is 26% (0.53 eV; always guessing the measured median gives 15%), and it binds too strongly in 21. That misses our mark of 10%.", "A harder search from other starts, begun on another potential, was made for 24 random cases of this sort. It changed none of 31 barriers by over 0.03 eV, and 2 more had a value in only one of the searches. Rearranged structures are only met by chance, and it met one over 0.1 eV below the usual search's lowest in 1 of those cases. In one its lowest site was 1.6 eV (20%) higher.", "In 15 random cases on flat metals, two more layers with a finer k-mesh and more vacuum changed barriers by a mean of 0.01 eV (2% of their mean size) and at most 0.03 eV, and adsorption energies by a mean of 0.04 eV (1% or less of their mean size) and at most 0.14 eV. In 1 case the larger cell gave no barrier. In one more the two cells' lowest sites were unlike structures, 2.8 eV apart.", "In 11 random cases on flat metals, a wider cell changed barriers by a mean of 0.01 eV (3% of their mean size) and at most 0.07 eV, and adsorption energies by a mean of 0.04 eV (1% of their mean size) and at most 0.11 eV. In one more the two cells' lowest sites were unlike structures, 1.1 eV apart."], "meanings": "An adsorption energy is from the clean slab and the free atom, and is negative where the atom binds. A barrier for hopping is the highest saddle on the lowest route that was found from the adatom's lowest site to a copy of it, less that site's energy. A structure counts as rearranged, and not as a site, if an atom of the slab has left its place, or if the adatom lies over 2 Å below where it would touch the slab from above (by covalent radii).", "energies_eV": {"barrier for hopping, in the easiest direction": {"r²SCAN+rVV10": 1.009, "PBEsol": 1.069, "RPBE": 1.004}, "adsorption energy": {"r²SCAN+rVV10": -4.952, "PBEsol": -5.66, "RPBE": -4.282}, "energy after an exchange, from the adatom's lowest site": {"r²SCAN+rVV10": -1.221}}, "not_found": ["The barrier for exchange with a surface atom isn't given in r²SCAN+rVV10, PBEsol and RPBE, as r²SCAN+rVV10's lowest route slides a whole endless row of the surface, which only so small a cell allows. That route's top lies 0.85, 0.85 and 0.70 eV above the site."], "agreement_between_methods": ["The barrier for hopping spans 0.065 eV among these 3 methods, or 6% of their mean size.", "The adsorption energy spans 1.378 eV among these 3 methods, or 28% of their mean size.", "They agree on the sign of each energy that more than one of them gives."], "rates_per_second": {"about": "At 25, 100, 250 and 400 °C, for crossing one copy of that saddle from the site that its barrier counts from, by transition-state theory with no tunnelling or recrossing. Every method takes r²SCAN+rVV10's prefactors, which treat the adatom alone, on a held slab, as a quantum harmonic oscillator. The prefactors haven't been checked against measurements, and an error of 0.1 eV in a barrier changes a rate 49-fold at 25 °C and 5.6-fold at 400 °C.", "hopping, in the easiest direction": {"prefactor": "3.0e12, 3.0e12, 3.0e12, 3.0e12 (from vibrations of 3.0, 3.0 and 4.3 THz at the site, and 3.0 and 4.4 THz across the saddle)", "r²SCAN+rVV10": "2.7e-5, 7.1e-2, 5.7e2, 8.3e4", "PBEsol": "2.6e-6, 1.1e-2, 1.5e2, 3.0e4", "RPBE": "3.2e-5, 8.3e-2, 6.4e2, 9.1e4", "fastest_over_slowest": "13, 7.5, 4.2, 3.1"}}, "routes_in_r²SCAN+rVV10": {"barrier for hopping, in the easiest direction": "Routes of this height span the whole plane. On the corrected potential one of them has 1 move, of 2.4 Å, and advances by (0.0, 2.4) Å."}, "sites_and_saddles_in_r²SCAN+rVV10": {"lowest site": {"place": "a fourfold hollow", "nearest_neighbours_A": "1 Cu at 2.39, 3 Cu at 2.40", "height_over_the_clean_slab's_outermost_atom_A": 1.65, "most_displaced_atom_of_the_slab": "Cu, by 0.09 Å", "adatom's_Bader_charge_e": -0.49, "adatom's_Hirshfeld_moment_muB": 0.57, "cell's_moment_muB": 0.59, "change_in_the_work_function_eV": -0.06, "atoms_around_the_adatom_A": "Ir 0.00 0.00 0.00; Cu -1.27 1.27 -1.59; Cu -1.27 -1.27 -1.59; Cu 1.27 1.27 -1.59; Cu 1.27 -1.27 -1.59; Cu 0.00 0.00 -3.45"}, "saddle of the hop": {"energy_over_the_lowest_site_eV": 1.009, "place": "a bridge", "nearest_neighbours_A": "2 Cu at 2.30", "height_over_the_clean_slab's_outermost_atom_A": 1.73, "most_displaced_atom_of_the_slab": "Cu, by 0.18 Å", "adatom's_Bader_charge_e": -0.4, "adatom's_Hirshfeld_moment_muB": 1.21, "cell's_moment_muB": 1.04, "change_in_the_work_function_eV": -0.07, "adatom's_rough_share_of_the_motion_along_the_path": 0.88, "atoms_around_the_adatom_A": "Ir 0.00 0.00 0.00; Cu 1.34 0.00 -1.87; Cu -1.34 0.00 -1.87; Cu 1.20 2.38 -1.61; Cu -1.21 -2.38 -1.61; Cu 1.21 -2.39 -1.61; Cu -1.21 2.39 -1.61; Cu 0.00 -1.23 -3.57; Cu 0.00 1.23 -3.57; Cu 3.70 0.00 -1.76; Cu -3.70 0.00 -1.76"}, "saddle of the exchange, whose barrier isn't given": {"nearest_neighbours_A": "1 Cu at 2.31, 2 Cu at 2.37, 1 Cu at 2.64, 1 Cu at 2.65", "height_over_the_clean_slab's_outermost_atom_A": 1.55, "most_displaced_atom_of_the_slab": "Cu, by 1.93 Å, with its neighbours 2 Cu at 2.27, 1 Ir at 2.31, 2 Cu at 2.44 Å", "adatom's_Bader_charge_e": -0.51, "adatom's_Hirshfeld_moment_muB": 0.14, "cell's_moment_muB": 0.17, "change_in_the_work_function_eV": 0.04, "adatom's_rough_share_of_the_motion_along_the_path": 0.04, "atoms_around_the_adatom_A": "Ir 0.00 0.00 0.00; Cu -2.26 0.00 -0.48; Cu 1.23 -1.27 -1.58; Cu 1.23 1.28 -1.58; Cu -1.15 2.03 -1.24; Cu -1.15 -2.04 -1.24; Cu -0.07 0.00 -3.28; Cu -2.45 0.00 -3.25; Cu 1.06 -3.67 -1.56; Cu 1.08 3.68 -1.56; Cu 3.63 -1.21 -1.58; Cu 3.63 1.22 -1.58; Cu 2.40 0.00 -3.38; Cu -0.01 -2.44 -3.40; Cu -0.01 2.46 -3.39"}, "end of the exchange": {"energy_over_the_lowest_site_eV": -1.221, "nearest_neighbours_A": "1 Cu at 2.43, 1 Cu at 2.46, 1 Cu at 2.47, 2 Cu at 2.52, 1 Cu at 2.54, 1 Cu at 2.55, 2 Cu at 2.56", "height_over_the_clean_slab's_outermost_atom_A": 0.06, "most_displaced_atom_of_the_slab": "Cu, by 2.47 Å, with its neighbours 1 Cu at 2.41, 1 Ir at 2.43, 2 Cu at 2.43 Å", "place": "in the place of the atom that it pushed out", "adatom's_Bader_charge_e": -0.63, "adatom's_Hirshfeld_moment_muB": 0.0, "change_in_the_work_function_eV": -0.15, "atoms_around_the_adatom_A": "Ir 0.00 0.00 0.00; Cu -1.26 1.24 1.66; Cu 2.46 -0.02 -0.03; Cu -0.01 -2.47 -0.03; Cu -0.02 2.52 0.00; Cu -2.52 -0.02 0.00; Cu 1.21 1.22 -1.87; Cu -1.24 -1.22 -1.87; Cu -1.24 1.23 -1.87; Cu 1.22 -1.24 -1.88; Cu 2.42 2.42 -0.04; Cu 2.43 -2.46 -0.05; Cu -2.44 -2.45 -0.04; Cu -2.49 2.46 -0.02; Cu -0.01 -0.01 -3.73"}}, "clean_surface": {"work_function_eV": {"r²SCAN+rVV10": 4.7, "PBEsol": 4.73, "RPBE": 4.38}, "top_layer's_d_band_centre_from_the_Fermi_level_eV": {"r²SCAN+rVV10": {"Cu": -2.59}}}, "free_atom": {"moment_muB": {"r²SCAN+rVV10": 3.0, "PBEsol": 3.0, "RPBE": 3.0}}, "run_times": ["r²SCAN+rVV10 relaxation of a bulk metal in the DFT code (1 atoms): 8 s on 8 vCPUs (AMD EPYC).", "r²SCAN+rVV10 relaxation of a clean slab (80 atoms): 342 s on 16 vCPUs (AMD EPYC).", "search for sites and paths on the learned potential PET-MAD-S v1.6.0 (81 atoms): 244 s on 8 vCPUs (AMD EPYC).", "r²SCAN+rVV10 single points that steer the search in the DFT code, 4 runs (81 atoms): 265 to 792 s each on 16 vCPUs (AMD EPYC, Intel Xeon).", "search for sites and paths on the learned potential PET-MAD-S v1.6.0, corrected to the DFT points so far, 2 runs (81 atoms): 228 to 322 s each on 8 vCPUs (AMD EPYC).", "r²SCAN+rVV10 points that settle a minimum, and its search for lower states, in the DFT code, 2 runs (81 atoms): 1,078 to 1,426 s each on 16 vCPUs (Intel Xeon).", "r²SCAN+rVV10 points that settle a saddle, and its search for lower states, in the DFT code, 2 runs (81 atoms): 1,291 to 2,098 s each on 16 vCPUs (Intel Xeon, Intel Xeon 6975P-C).", "r²SCAN+rVV10 single point of a clean slab, with the search for lower states, in the DFT code (80 atoms): 876 s on 16 vCPUs (Intel Xeon).", "r²SCAN+rVV10 states of a free atom in the DFT code (1 atoms): 242 s on 8 vCPUs (AMD EPYC).", "r²SCAN+rVV10 single points for the adatom's vibrations in the DFT code, 2 runs (81 atoms): 853 to 1,912 s each on 16 vCPUs (AMD EPYC, Intel Xeon).", "PBEsol relaxation of a bulk metal in the DFT code (1 atoms): 7 s on 8 vCPUs (AMD EPYC).", "PBEsol relaxation of a clean slab, 2 runs (80 atoms): 25 to 311 s each on 16 vCPUs (AMD EPYC).", "PBEsol single point of a clean slab, with the search for lower states, in the DFT code (80 atoms): 374 s on 16 vCPUs (AMD EPYC).", "PBEsol states of a free atom in the DFT code (1 atoms): 30 s on 8 vCPUs (AMD EPYC).", "PBEsol points that settle a minimum, and its search for lower states, in the DFT code (81 atoms): 505 s on 16 vCPUs (Intel Xeon).", "PBEsol points that settle a saddle, and its search for lower states, in the DFT code, 2 runs (81 atoms): 631 to 862 s each on 16 vCPUs (AMD EPYC, Intel Xeon 6975P-C).", "RPBE relaxation of a bulk metal in the DFT code (1 atoms): 6 s on 8 vCPUs (AMD EPYC).", "RPBE relaxation of a clean slab, 2 runs (80 atoms): 24 to 335 s each on 16 vCPUs (AMD EPYC).", "RPBE single point of a clean slab, with the search for lower states, in the DFT code (80 atoms): 317 s on 16 vCPUs (AMD EPYC).", "RPBE states of a free atom in the DFT code (1 atoms): 49 s on 8 vCPUs (AMD EPYC).", "RPBE points that settle a minimum, and its search for lower states, in the DFT code (81 atoms): 971 s on 16 vCPUs (Intel Xeon Platinum 8488C).", "RPBE points that settle a saddle, and its search for lower states, in the DFT code, 2 runs (81 atoms): 1,066 to 1,692 s each on 16 vCPUs (Intel Xeon, Intel Xeon 6975P-C)."]}